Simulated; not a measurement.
{"formula": "Cu6AlSn", "space_group": "Pmm2", "property": "optical response and colour of a metal", "method": {"name": "r²SCAN", "program": "dft", "known_error": "In our tests on 21 metals, its reflectance near 633 nm missed the measured one by 4 percentage points in the median, but by 19 to 28 in copper, TiN and AuAl₂, and in an earlier test by 38 in VN."}, "notes": ["The spectrum is that of independent particles, without local fields or spin–orbit coupling. The free electrons' damping isn't calculated, but taken as 0.1 eV. The transitions between bands are smeared by 0.1 eV, and their lifetimes, which would smooth peaks and dips, are left out.", "A reflectance is a flat surface's at normal incidence, and the colour is that of its mirror reflection in daylight. They and ε are means over polarisations. The film is free-standing and has that mean ε, and the sunlight is AM1.5G. The sphere is far smaller than the wavelength, and a value for a range is a mean over photon energy. The dip is the lowest clear local minimum from 390 to 750 nm, and its place is only rough.", "r²SCAN puts the filled d bands of Cu too high, so any transitions from them begin too low, in a true metal by some tenths of an eV.", "The lowest plasmon is taken as the first energy at which ε₁ rises through zero with an ε₂ under 2, or under 5 if that zero is sharp. The strongest peak of energy loss can lie far higher. Over 8 eV ε₁ often grazes zero, so the plasmon can be many eV wide, and another zero could have counted. Its energy hasn't been tested against measurement.", "The remaining notes are on the crystal's structure and ground state.", "r²SCAN puts grey tin, the reference for Sn, about 0.1 eV per atom too far below white tin, the metal (against the real difference in Mehl et al., arXiv:2010.07168). So a metal's formation energy can be about 0.1 eV too high for each Sn atom, as our fit to measured intermetallics also finds, with a wide scatter. That changes its energy above the hull only where elemental Sn is a competing phase."], "structure": {"cell": {"a": 4.238, "b": 5.376, "c": 4.583}, "sites": [["Cu", "1a", 0, 0, 0], ["Cu", "1d", 0.5, 0.5, 0.3604], ["Cu", "2g", 0, 0.2646, 0.5353], ["Cu", "2h", 0.5, 0.2644, 0.8613], ["Al", "1b", 0, 0.5, 1.0284], ["Sn", "1c", 0.5, 0, 0.3632]], "relaxed_in": "r²SCAN", "starting_structure": "a guess, made by putting other elements into a known structure and scaling its cell"}, "values": {"unscreened_plasma_energy_of_free_electrons_eV": 7.87, "least_unscreened_plasma_energy_over_polarisations_eV": 7.44, "polarisation_of_plasmon_and_onset": "along a", "lowest_plasmon_eV": 15.4, "interband_onset_eV": null, "reflectance_percent": {"450 nm": 54, "550 nm": 33, "633 nm": 72, "650 nm": 77}, "permittivity_at_633_nm": {"ε1": -6.7, "ε2": 4.0}, "dip_in_reflectance": {"wavelength_nm": 560, "reflectance_percent": 31}, "interband_ε2": {"0.5 eV": 66, "0.75 eV": 21, "1 eV": 8.8, "1.25 eV": 4.9, "1.5 eV": 3.4, "2 eV": 3.4, "3 eV": 14, "5 eV": 6.6}, "plasmonic_quality_−ε1/ε2_at_633_nm": 1.7, "colour_CIELAB": {"L*": 71, "a*": 24, "b*": -11, "C*": 27}, "sunlight_absorbed_by_an_opaque_piece_percent": 25, "daylight_through_a_10_nm_film_percent": 49, "width_of_hyperbolic_range_eV": 0.0, "absorption_of_a_small_sphere_in_water_um2_per_um3": {"400 to 700 nm": 22, "700 to 1350 nm": 1.6}, "mean_interband_ε2_from_800_to_2500_nm": 15}, "ground_state": {"method": "r²SCAN", "program": "dft", "energy_above_hull_meV_per_atom": 35, "magnetic_order": "none"}, "notes_on_the_results": {"notes": ["The free electrons' plasma energy is 7.87 eV (8.4 along a, 7.7 along b and 7.4 along c). The plasmon is given for light polarised along a, where the crystal conducts best. That polarisation's ε₁ first rises through zero at 2.18 eV, but with an ε₂ of 8.5 that is too damped to count as a plasmon. The lowest zero that is sharp, or has little loss, is the plasmon at 15.40 eV. By axis, the lowest plasmons are: none under 8 eV (a zero at 2.18 eV is too damped) along a, 2.14 eV along b and 2.20 eV along c.", "Up to 8 eV, the mean ε₂ of the transitions between bands has a local peak of 17 at 2.7 eV. For light polarised along a, the ε₂ of the transitions between bands is already over 1 at 0.3 eV, the lowest energy that is looked at, so no onset is given. A clear window, in which it stays under 1 just above the plasmon, is looked for only where the plasmon lies under 5 eV.", "At 633 nm, by axis, ε is −4.3 + 6.0i along a, −7.3 + 2.5i along b and −8.6 + 3.5i along c. Depending on the polarisation, it reflects 54% along a, 81% along b and 80% along c, a contrast of 27 points.", "Between 0.5 and 5 eV, a small sphere of it in water absorbs with its most prominent peak at 2.06 eV, where its cross-section for each volume is 57 μm² per μm³ and ε is −3.4 + 2.5i for the polarisation that absorbs most. By 5 eV that cross-section has risen further, to 78. The sphere's plasmon needs ε₁ near −3.5 and a small ε₂.", "From 2.14 eV to 2.19 eV, ε₁ is negative for one polarisation and positive for another. But to count as hyperbolic it has to be larger in size than ε₂ in both, and no such range is 0.05 eV wide. Within that stretch it comes nearest at 2.16 eV, where ε is −0.43 + 8.2i along a, 0.90 + 3.6i along b and −1.2 + 4.3i along c."]}, "run_times": {"this_property": ["r²SCAN single point with independent-particle optics (8 atoms, 560 k-points, 280-point k-mesh for the optics, 101 bands, k·p interpolation between the k-points): 99 s on 4 vCPUs (AMD EPYC)."]}}